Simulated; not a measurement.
{"film": "amorphous In–Ga–Zn oxide (In:Ga:Zn = 2:3:1)", "defect": "a proton", "series": "Protons in whole cells of amorphous In–Ga–Zn oxides, from film to film", "method": "Plane-wave PAW DFT in our DFT code, at the one k-point (¼, ¼, ¼) and at the film's own fixed lattice. r²SCAN found the structures, with the middle of a smooth cutoff at 330 eV in the searches and then at 540 eV. HSE06, DD-PBE0 and HISS are single points at those structures, at 510 eV. DD-PBE0 has 1/ε∞ = 0.282 of exact exchange, by the film's calculated ε∞, and HISS is a double range-separated hybrid. An even number of electrons was relaxed without spin, and then tested for a lower magnetic state in r²SCAN, but not in the hybrids. \"HSE06, relaxed\" has each structure converged again in HSE06. The search alone was at the k-point (½, ½, ½). A site is named by the metals about its O in the perfect film. The proton was relaxed from three starts on every O, and from more on the lower ones, with no anneal of the film. The hydride was relaxed in holes throughout the cell, and again about the lowest. A minimum or a hop wasn't kept if its atoms that move over 0.5 Å are 20 or more, and form a chain across the cell, and so join their own images. A glass can relax for good when it's disturbed. So at low or limiting minima the defect was undone and the film relaxed, and any gain of over 0.05 eV was added back there, and at each minimum that is nearer to that film than to the first. That test can miss a gain, so a low site may still owe some of its depth to one. It can also find a gain that a form hadn't taken, which puts that form too high. H⁻ was also searched at a few single sites of the same cell, at (¼, ¼, ¼) and with its hops. The lowest of those forms count too where, after tests for a chain and for a gain, they lie clearly under the others in r²SCAN or in a hybrid's single point. At −1, H was also searched throughout the cell as a hydroxyl beside two electrons that metals trap, mostly by drawing two metals together as the O between them made way. That search was at (¼, ¼, ¼), and passed over any form whose undoing left the glass itself lower. Each such form has its own correction for images. It had no hops, so how fast it arises is unknown. The table's energies are r²SCAN single points at 540 eV on the search's structures. An O's lowest minimum may also be one that the search for hops came upon, and the low sites were searched hardest. The cell's lowest were relaxed again at 540 eV. A linear fit of ours, of the hybrids' energies to interatomic distances, then picked any further minima of charge +1 that a hybrid might put under the lowest, and up to three of those were converged too. One was passed over if it lay in another relaxed film, or if its own or a neighbour's undoing showed a gain in r²SCAN, or by that fit one of over half its depth in a hybrid. No value is the fit's. A formation energy has the Fermi level at the same method's conduction edge, with the atoms at rest, counts O from ½O₂ and H from ½H₂, and has Kumagai and Oba's correction for a charge's images, as the mean over the cell's converged structures at that charge. The level is the Fermi level at which the lowest forms that were found at the two charges tie, wherever they lie in the cell. It's counted from that edge, so one in the gap is negative. Lengths, charges and harmonic wavenumbers are r²SCAN's. In, Ga and Zn count as bonded to O within 2.65, 2.35 and 2.5 Å, and to H within 2.45, 2.2 and 2.25. A bond to O is broken or made if it passes that by 0.15 Å on both sides.", "film's_making": "The film is modelled by 8 cubic, periodic and stoichiometric cells of 174 atoms, with no surface and no hydrogen of their own. A learned potential cooled each from a melt, at 10 K/ps from 1,900 to 700 K, at no pressure. r²SCAN relaxed the cells to zero pressure, though a cube keeps a shear stress of about 1 GPa, and aged them: it put a vacancy (neutral, and +2) or a proton at each O, or a hydride beside each metal atom, relaxed, undid that and relaxed again, and kept any form that was over 0.04 eV lower with no O–O or metal–metal bond. A wider search can still find lower ones. A sputtered or ALD film isn't made so, and its structure may differ.", "known_errors": "In six cells of different compositions, r²SCAN's search for the proton went on with more starts at every O and about 70% more hops, which lowered the lowest site in one, by 0.06 eV. An anneal by a learned potential, of 32 ps at up to 900 K, then led to a deeper site in two, by 0.12 and 0.18 eV (9 and 15% of the long-range barrier), or in all six, by up to 0.5, if changes that span the cell count. None of those cells was of lowered density. Some of a site's depth in a hybrid may be a gain of the film's that r²SCAN lacks. The remaining tests were of defects at single sites in such films. Forms in five compositions were relaxed again in cells eight times as large, in r²SCAN at the lower cutoff and with no new search. Some bare vacancies then gave their electrons to the band, and fell by 0.4 to 1.5 eV (30% of r²SCAN's gap or more), so the small cell can hold forms that a film wouldn't. They were all three neutral ones whose filled level lay within 0.3 eV of the conduction edge, three of 13 from there to 0.7, and seven of nine at +1 within 0.6, but none of 13 deeper forms. With electrons kept at the defect, 39 levels moved by 0.05 eV (root mean square; 4% of that gap), and 81 formation energies by 0.06, but 20 others, in which more than five atoms move over 0.5 Å, by 0.18 (15%). At the same structures, 16 r²SCAN levels differed in VASP by 0.04 eV, and 40 formation energies by 0.07 (root mean squares; 3 and 5% of the gap). From each method's conduction edge, 29 levels lay on average 0.57 eV higher in r²SCAN than in the RPA with G₀W₀'s edge, and 0.40 higher in HSE06 (19 and 14% of G₀W₀'s gap). DD-PBE0's and HISS's differed from the RPA's by 2 and 5% of it (root mean squares), though their gaps are 17% wider. Those tests were made before the hydroxyl was searched at −1. With about twice the starts its energy stayed within 0.05 eV at 17 of 24 sites, fell at six, by up to 0.3 eV (about 25% of r²SCAN's gap), and rose at one, by 0.4. A site then also starts from the whole cell's other minima, which lowered about one in eight, by a median of 0.3 eV and up to 1.2. Others may be missed by as much. In cells eight times as large, 20 forms with two electrons trapped beside one H were relaxed again too. Five of the nine whose filled level lay over r²SCAN's conduction edge or within 0.3 eV of it gave them to the band, but none of 11 deeper ones. With their electrons kept, their levels moved by 0.05 eV (root mean square; 3% of r²SCAN's gap). With the hydroxyl, 13 r²SCAN levels differed in VASP by 0.02 eV (2% of the gap), and 11 lay on average 0.57 eV over the RPA's, HSE06's 0.36 over, DD-PBE0's 0.04 under and HISS's 0.06 over (19, 12, 1 and 2% of G₀W₀'s gap). The correction for images puts its whole charge at the H, which by a model of two point charges lowers its level by about 0.02 eV. ", "lab_check": "We found no measured thermodynamic level or formation energy of this defect in an amorphous film, so those and their trends with composition are unchecked. r²SCAN and HSE06 make H a shallow donor in crystalline ZnO, In₂O₃ and β-Ga₂O₃, as H or muonium is observed to be, while DD-PBE0 and HISS put its (+1/−1) level 0.3 eV under β-Ga₂O₃'s conduction edge. In dense amorphous InGaZnO₄ each method makes the lowest H⁺ stabler than the lowest H⁻ up to the conduction edge, in all eight cells, and in HSE06 no neutral atom was stable at any of 58 sites, as measured carriers and muons imply. A hydroxyl beside two trapped electrons, which was searched after that check, is stabler than the cell's lowest H⁺ at the edge in one of them in DD-PBE0 and HISS, and in none in r²SCAN or HSE06. With no bar set, H⁻'s filled level there (at the 50 or so sites where it stood out from the valence band) was on average 27% shallower in HSE06 than a measured state that grows with H but may be OH's, and 3 to 6% deeper in HISS and DD-PBE0. Five of hydrogen's harmonic wavenumbers in crystalline ZnO and In₂O₃ were 5.3% from measured ones in r²SCAN (root mean square, with the stretches' anharmonicity taken out), which just misses our bar of 5%. HSE06's gap of amorphous InGaZnO₄ is 21% under measured ones, and DD-PBE0's and HISS's are 8 to 9% over.", "cell": {"name": "cell 1", "atoms": "In24 Ga36 Zn12 O102", "side_Å": 13.03, "film's_density_g/cm³": 5.81, "defects_per_cm³": "5e+20"}, "table_in_r²SCAN": {"columns": "the O and its metals; and at its lowest minimum, H's distances to that O and to the next in Å, the furthest move of an atom of the film in Å, and the energy. Energies are in eV, over the table's lowest.", "rows": ["72 InGaZn 0.987 1.76 0.9 0.17", "73 Ga2Zn2 0.970 2.09 1.1 1.36", "75 In3Zn 0.972 2.41 0.5 0.65", "76 Ga3 1.014 1.65 1.1 0.66", "77 Ga3Zn 1.011 1.73 0.6 1.51", "78 Ga3 1.042 1.48 0.8 0.62", "79 InGa2 0.982 2.18 0.4 1.27", "80 Ga2Zn 0.997 1.78 0.5 0.94", "81 Ga2Zn2 0.999 1.61 0.6 0.79", "82 In2GaZn 0.992 1.71 1.1 1.05", "83 GaZn3 1.012 1.62 1.8 0.92", "84 InGaZn 0.994 1.89 0.3 0.87", "85 InGa2Zn 0.994 1.82 0.8 0.98", "86 InGa2 0.984 1.95 0.4 0.96", "87 In2Ga 0.988 1.85 1.1 0.39", "88 Ga3 1.017 1.71 0.4 1.72", "89 InGaZn 1.049 1.45 0.4 1.15", "90 In3 0.974 2.09 0.2 0.13", "91 InGa2 0.973 2.32 0.3 1.54", "92 InGaZn 0.980 1.98 1.2 0.99", "93 Ga3 0.991 1.71 1.1 0.71", "94 In2Ga 1.008 1.66 1.1 0.76", "95 InGa2 0.979 2.01 0.9 1.01", "96 InGa2 0.999 1.72 0.3 1.29", "97 In4 0.975 2.22 0.8 0.85", "98 GaZn2 0.978 1.96 1.0 0.62", "99 InGa2 0.986 1.74 0.9 0.44", "100 InGa2 0.973 2.33 0.9 0.44", "101 In2GaZn 0.982 1.76 0.5 1.13", "102 InGaZn 1.020 1.58 1.0 0.34", "103 InGa2 0.978 1.85 0.5 1.07", "104 InGa2 0.973 2.36 0.2 1.22", "105 In2Ga2 1.002 1.75 0.6 2.39", "106 In2Zn2 1.012 1.70 0.7 1.16", "107 In2Ga 0.981 2.01 0.3 0.42", "108 InGa2Zn 1.012 1.61 0.4 1.73", "109 In2Ga 0.988 1.92 0.6 1.06", "110 InGa2 0.996 1.68 0.8 1.12", "111 In3 0.980 2.05 0.9 0.25", "112 InGaZn 0.990 1.96 0.7 0.64", "113 In2Ga 0.984 1.95 0.3 0.00", "114 Ga2Zn 1.015 1.57 0.9 0.55", "115 Ga3 1.008 1.65 0.6 1.39", "116 In3 0.979 1.87 0.3 0.46", "117 In2Zn2 1.003 1.66 0.9 0.77", "118 In2Ga 0.977 2.10 0.3 0.95", "119 Ga2Zn 0.980 1.94 0.2 0.77", "120 Ga2Zn 0.985 1.95 1.0 0.15", "122 Ga2 0.969 2.52 0.2 0.45", "123 InGaZn 0.990 1.84 0.5 0.79", "124 In3Zn 0.977 2.11 0.6 0.87", "125 In3Ga 1.017 1.69 0.8 1.24", "126 Ga3 0.995 1.68 0.6 1.73", "127 InGa2 0.971 2.74 0.3 1.16", "128 InGa2 0.977 2.10 0.2 1.75", "129 Ga3 0.976 2.19 0.2 1.36", "130 In3 0.970 2.21 0.1 0.44", "131 InGa2Zn 1.020 1.53 0.4 1.08", "132 InGa2Zn 0.974 2.02 1.2 0.85", "133 In3Zn 0.982 1.78 0.6 1.18", "134 In2Ga2 0.969 1.94 1.1 1.02", "135 InGa3 0.978 1.90 1.0 1.09", "136 Ga2Zn 0.972 2.06 1.4 0.63", "137 In2Ga 0.977 1.96 1.0 0.26", "138 Ga3Zn 0.981 1.74 1.2 1.49", "139 InGaZn 0.977 2.10 0.2 0.59", "140 In2Ga2 0.975 2.18 0.9 0.85", "141 In2Ga2 0.972 2.37 0.5 1.01", "142 InGa2Zn 0.971 2.04 0.9 1.18", "143 In2Ga 0.977 1.87 1.0 0.47", "144 InGa2 0.984 1.80 0.6 0.76", "145 InGaZn2 0.998 1.79 0.5 0.41", "146 In2Ga 0.968 2.63 0.2 0.45", "147 In2Ga 0.975 2.08 0.4 0.57", "148 InGaZn 0.973 2.22 0.7 0.46", "149 InGaZn 0.982 1.84 0.3 0.27", "150 InGaZn 0.980 2.31 0.2 0.75", "151 In2GaZn 0.990 1.93 0.4 1.51", "152 InGaZn2 1.021 1.48 1.7 0.59", "153 In3Zn 0.975 2.00 0.5 0.74", "154 InGaZn 0.970 2.10 0.9 0.23", "155 InGaZn2 0.972 2.56 1.5 1.04", "156 In2GaZn 0.970 2.43 0.9 0.96", "157 In3Ga 0.984 1.80 1.3 0.56", "158 In3 0.997 1.82 0.7 0.87", "159 InGa3 0.973 2.33 1.1 0.44", "160 Ga3 0.973 2.51 1.1 0.76", "161 InGa2 0.987 1.94 0.3 1.41", "162 InGa2 1.026 1.64 0.7 1.05", "163 In2Zn 0.973 1.91 0.5 0.64", "164 Ga3 1.028 1.59 0.6 1.19", "165 In2Ga 0.979 2.28 0.4 1.34", "166 InGa2 1.045 1.44 1.0 0.80", "167 InGa2Zn 1.004 1.57 0.5 1.21", "168 In2Ga 0.978 2.10 0.8 0.83", "169 InGa2 0.974 1.96 1.0 0.46", "170 InGaZn 1.019 1.63 0.4 0.68", "171 In3Zn 0.974 2.57 0.5 0.83", "172 Ga3 1.048 1.47 0.7 0.59", "173 In2GaZn 1.000 1.85 0.5 1.09"], "mean_eV": 0.87, "standard_deviation_eV": 0.42, "mean_by_metals_eV": {"In3": "0.43 at 5 sites", "Ga2Zn": "0.61 at 5 sites", "InGaZn": "0.61 at 13 sites", "In2Ga": "0.62 at 12 sites", "InGaZn2": "0.68 at 3 sites", "In3Zn": "0.86 at 5 sites", "InGa2": "1.04 at 17 sites", "Ga3": "1.07 at 10 sites", "In2GaZn": "1.15 at 5 sites", "InGa2Zn": "1.17 at 6 sites", "In2Ga2": "1.32 at 4 sites"}}, "O_on_which_no_minimum_was_kept": {"InGa2": 2}, "cell's_gap_eV": {"r²SCAN": 1.36, "HSE06": 2.52, "DD-PBE0": 3.54, "HISS": 3.45, "HSE06, relaxed": 2.57}, "lowest_at_charge_+1": [{"site": "O 113 (In2Ga)", "its_metals_in_the_perfect_film_(and_how_many_O_each_has)": "Ga at 1.95 Å (5 O), In at 2.13 Å (5 O), In at 2.13 Å (5 O)", "hydrogen_is": "a hydroxyl", "hydrogen": [{"nearest_O_Å": 0.984, "next_O_Å": 1.94, "between_those_O_Å": 2.92, "nearest_O's_metals": "Ga at 2.19 Å (5 O), In at 2.30 Å (5 O), In at 2.33 Å (5 O)", "Bader_charge_e": 0.6}], "H's_wavenumbers_cm⁻¹": [3388, 1081, 923], "film's_change": {"furthest_move": "In by 0.29 Å"}, "atoms_within_3.5_Å_xyz": "H 0.00 0.00 0.00; O 0.04 0.09 0.98; O 0.02 -0.50 -1.88; O 0.46 2.19 -0.63; Ga 0.70 2.16 1.20; In -2.18 0.77 1.16; O -2.42 -0.95 -0.12; In 0.80 -1.96 1.68; Ga 0.66 -2.17 -1.53; O 1.89 -2.18 -0.15; In 1.37 1.21 -2.27; O -2.71 1.64 -0.66; O -1.06 2.40 1.97; Ga -2.01 -2.65 0.37; O -1.16 -2.43 2.03; Ga -3.06 0.05 -1.51; O -0.65 -3.33 -0.81", "formation_energy_eV": {"r²SCAN": -1.03, "HSE06": -0.84, "DD-PBE0": -0.42, "HISS": -0.49, "HSE06, relaxed": -0.81}}, {"site": "O 90 (In3)", "its_metals_in_the_perfect_film_(and_how_many_O_each_has)": "In at 2.08 Å (6 O), In at 2.16 Å (6 O), In at 2.18 Å (6 O)", "hydrogen_is": "a hydroxyl", "hydrogen": [{"nearest_O_Å": 0.974, "next_O_Å": 2.09, "between_those_O_Å": 2.99, "nearest_O's_metals": "In at 2.18 Å (6 O), In at 2.35 Å (6 O), In at 2.36 Å (6 O)", "Bader_charge_e": 0.59}], "H's_wavenumbers_cm⁻¹": [3575, 967, 621], "film's_change": {"furthest_move": "O by 0.25 Å"}, "atoms_within_3.5_Å_xyz": "H 0.00 0.00 0.00; O -0.88 0.42 0.06; O 1.73 -0.58 -1.01; In -2.47 -0.96 -0.48; In -0.37 2.72 -0.10; O 0.23 -2.39 1.37; O 2.26 0.01 1.70; In 2.06 -1.88 0.66; In 0.53 -1.12 -2.64; O 1.32 2.41 -1.23; In -1.99 1.21 1.98; Ga 2.55 1.05 -1.40; O -0.01 2.33 2.09; O -0.12 0.89 -3.02; O -1.43 -1.71 -2.24; Ga 1.46 1.34 2.67; Ga -1.00 -1.91 2.65; O -1.16 -0.21 3.25; O -2.22 -2.35 1.31", "formation_energy_eV": {"r²SCAN": -0.89, "HSE06": -0.68, "DD-PBE0": -0.27, "HISS": -0.37, "HSE06, relaxed": -0.65}}], "lowest_H⁻_at_charge_−1,_from_161_starts": [{"hydrogen_is": "H on metal", "hydrogen": [{"nearest_O_Å": 2.45, "its_metals": "Ga at 1.59 Å (3 O), In at 2.16 Å (5 O)", "Bader_charge_e": -0.44}], "H's_wavenumbers_cm⁻¹": [1819, 774, 643], "film's_change": {"furthest_move": "O by 1.95 Å", "move_over_0.5_Å": "1 O", "bonds_broken": "1 Ga–O", "bonds_made": "2 In–O"}, "atoms_within_3.5_Å_xyz": "H 0.00 0.00 0.00; Ga -1.49 0.00 0.53; In 1.17 0.09 -1.81; O 1.49 -1.59 1.13; O 1.62 1.89 -0.74; O -2.56 -0.61 -0.83; O -1.54 -1.33 1.89; O -2.01 1.64 1.09; O -0.68 -0.35 -2.73; Ga 0.19 -1.72 2.44; Zn -1.46 -1.93 -1.86; O 1.65 -1.95 -1.77; Ga 0.84 3.18 0.31; O 0.70 -0.07 3.33; O 0.65 2.68 2.05; O -1.46 2.36 -2.09", "formation_energy_eV": {"r²SCAN": 0.93, "HSE06": 0.92, "DD-PBE0": 0.49, "HISS": 0.56, "HSE06, relaxed": 0.88}}, {"hydrogen_is": "H on metal", "hydrogen": [{"nearest_O_Å": 2.58, "its_metals": "Zn at 1.73 Å (3 O), In at 1.93 Å (5 O)", "Bader_charge_e": -0.46}], "H's_wavenumbers_cm⁻¹": [1370, 976, 676], "film's_change": {"furthest_move": "O by 1.28 Å", "move_over_0.5_Å": "2 O", "bonds_broken": "1 Zn–O", "bonds_made": "1 Ga–O"}, "atoms_within_3.5_Å_xyz": "H 0.00 0.00 0.00; Zn -0.99 -1.28 0.61; In 1.61 0.66 0.85; O -2.11 0.13 1.48; O 2.25 -1.33 0.76; O 1.78 1.86 -1.00; O 0.61 0.01 2.75; O 1.13 -0.76 -2.48; In 0.41 1.39 -2.47; O -1.58 0.86 -2.25; O -1.60 -2.29 -0.96; In -2.47 1.64 -0.41; O -1.03 2.95 0.27; Ga -1.14 0.57 2.99; O -0.32 -2.85 1.62; In 0.01 -2.51 -2.25", "formation_energy_eV": {"r²SCAN": 1.01, "HSE06": 0.98, "DD-PBE0": 0.57, "HISS": 0.76, "HSE06, relaxed": 0.94}}, {"hydrogen_is": "H on metal", "hydrogen": [{"nearest_O_Å": 2.585, "its_metals": "Zn at 1.56 Å (3 O)", "Bader_charge_e": -0.41}], "H's_wavenumbers_cm⁻¹": [1723, 749, 570], "film's_change": {"furthest_move": "O by 0.71 Å", "move_over_0.5_Å": "1 O", "bonds_broken": "2 Zn–O"}, "atoms_within_3.5_Å_xyz": "H 0.00 0.00 0.00; Zn -1.19 1.00 0.14; Ga 2.19 1.19 -0.56; O 0.73 2.05 -1.40; O -1.72 0.04 2.03; Ga -0.64 -1.51 2.13; O 2.69 -0.49 0.15; O -1.15 -0.35 -2.50; O 0.90 -0.63 2.77; O 1.84 2.01 1.25; O 0.33 -2.78 1.27; Ga -0.26 -1.97 -2.40; O -3.12 0.22 -0.27; Ga 1.08 1.14 2.73; Zn -0.11 1.18 -2.99; Zn 2.16 -1.81 1.76; O 1.30 -2.56 -1.69; O 2.49 0.01 -2.29; O -2.17 2.64 0.40", "formation_energy_eV": {"r²SCAN": 1.09, "HSE06": 0.94, "DD-PBE0": 0.48, "HISS": 0.45, "HSE06, relaxed": 0.9}, "notes": ["It came from the search at a single site, whose runs are in that one's record."]}], "level_(+1/−1)_with_H⁻_alone_at_−1,_from_the_conduction_edge_eV": {"r²SCAN": 0.98, "HSE06": 0.88, "DD-PBE0": 0.45, "HISS": 0.47, "HSE06, relaxed": 0.84}, "methods_agree_on_its_sign": true, "lowest_hydroxyls_beside_two_trapped_electrons_at_charge_−1,_from_384_starts": [{"hydrogen_is": "a hydroxyl", "hydrogen": [{"nearest_O_Å": 0.972, "next_O_Å": 2.33, "between_those_O_Å": 3.04, "nearest_O's_metals": "Ga at 1.85 Å (4 O), Ga at 2.26 Å (3 O)", "Bader_charge_e": 0.61}], "trapped_electrons": {"of_the_highest_filled_level": "Ga with 3 O has 18% (and gains 0.66 e), Ga with 3 O has 16% (and gains 0.53 e)", "closest_of_those_metals": "Ga–Ga at 2.38 Å, against 3.05 in the perfect film"}, "H's_wavenumbers_cm⁻¹": [3652, 981, 543], "film's_change": {"furthest_move": "O by 1.82 Å", "move_over_0.5_Å": "7 O, 3 Ga and 1 In", "bonds_broken": "1 In–O and 3 Ga–O", "bonds_made": "2 In–O and 1 Ga–O"}, "atoms_within_3.5_Å_xyz": "H 0.00 0.00 0.00; O -0.50 -0.60 -0.59; O -0.51 0.73 2.15; Ga -0.53 -0.08 -2.36; Ga -1.83 -1.67 0.89; O 2.16 0.59 1.53; O -0.66 1.79 -2.31; Ga 0.24 -2.64 1.58; O 2.06 1.41 -1.87; Ga 0.98 0.01 3.08; Zn -1.07 2.56 1.84; O -3.14 0.88 -0.72; Ga -2.16 2.31 -1.37", "formation_energy_eV": {"r²SCAN": 0.53, "HSE06": 0.35, "DD-PBE0": -0.06, "HISS": 0.09, "HSE06, relaxed": 0.27}, "notes": ["It was relaxed from a minimum that the search at a single site met, and then tested and converged like the others.", "The film doesn't go back once this form is undone, but in r²SCAN stays 1.11 eV over where it began, which could hide a gain of its own."]}, {"hydrogen_is": "a hydroxyl", "hydrogen": [{"nearest_O_Å": 0.97, "next_O_Å": 2.7, "between_those_O_Å": 3.53, "nearest_O's_metals": "In at 2.21 Å (5 O), In at 2.30 Å (6 O)", "Bader_charge_e": 0.56}], "trapped_electrons": {"of_the_highest_filled_level": "In with 3 O has 16% (and gains 0.56 e), In with 4 O has 15% (and gains 0.58 e)", "closest_of_those_metals": "In–In at 2.77 Å, against 3.45 in the perfect film"}, "H's_wavenumbers_cm⁻¹": [3689, 962, 512], "film's_change": {"furthest_move": "O by 2.66 Å", "move_over_0.5_Å": "6 O and 4 In", "bonds_broken": "5 In–O, 2 Ga–O and 1 Zn–O", "bonds_made": "3 In–O and 2 Zn–O"}, "atoms_within_3.5_Å_xyz": "H 0.00 0.00 0.00; O -0.45 0.01 0.86; In -2.08 1.46 0.53; In -0.19 -2.19 1.47; O 2.04 -1.11 -1.39; O 1.18 1.39 -2.07; O -0.64 -2.68 -0.55; O -0.95 2.78 -0.55; Zn 2.64 -1.53 0.37; Ga 0.81 2.84 -0.88; O 2.39 -0.39 1.92; O 2.06 2.27 0.40; In 1.53 1.56 2.27; Ga 2.79 0.54 -1.84; In 0.37 -2.47 -2.32; O -3.12 0.76 -1.31", "formation_energy_eV": {"r²SCAN": 0.69, "HSE06": 0.48, "DD-PBE0": 0.04, "HISS": 0.13, "HSE06, relaxed": 0.4}, "notes": ["The film doesn't go back once this form is undone, but in r²SCAN stays 0.94 eV over where it began, which could hide a gain of its own."]}, {"hydrogen_is": "a hydroxyl", "hydrogen": [{"nearest_O_Å": 0.968, "next_O_Å": 2.77, "between_those_O_Å": 3.4, "nearest_O's_metals": "Ga at 1.87 Å (4 O), Ga at 2.02 Å (3 O)", "Bader_charge_e": 0.61}], "trapped_electrons": {"of_the_highest_filled_level": "Ga with 3 O has 23% (and gains 0.75 e), Ga with 4 O has 14% (and gains 0.41 e)", "closest_of_those_metals": "Ga–Ga at 2.42 Å, against 3.05 in the perfect film"}, "H's_wavenumbers_cm⁻¹": [3706, 1024, 552], "film's_change": {"furthest_move": "O by 2.10 Å", "move_over_0.5_Å": "3 O", "bonds_broken": "3 Ga–O", "bonds_made": "2 In–O and 1 Ga–O"}, "atoms_within_3.5_Å_xyz": "H 0.00 0.00 0.00; O -0.75 -0.35 -0.50; Ga -0.97 0.40 -2.19; Ga -1.84 -1.60 0.66; O 2.61 -0.84 -0.38; O 1.67 1.82 -1.46; O 1.77 1.27 1.87; O -1.04 2.23 -1.90; Zn 2.32 0.07 -2.14; Ga -0.26 -2.02 2.44; Ga 2.07 -2.55 -0.24; O 0.33 -0.19 -3.32; O 1.01 -2.98 1.18; O -0.84 1.37 3.09", "formation_energy_eV": {"r²SCAN": 0.76, "HSE06": 0.65, "DD-PBE0": 0.25, "HISS": 0.43, "HSE06, relaxed": 0.6}}, {"hydrogen_is": "a hydroxyl", "hydrogen": [{"nearest_O_Å": 0.988, "next_O_Å": 1.67, "between_those_O_Å": 2.64, "nearest_O's_metals": "Ga at 1.94 Å (5 O), In at 2.27 Å (5 O)", "Bader_charge_e": 0.61}], "trapped_electrons": {"of_the_highest_filled_level": "Zn with 3 O has 20% (and gains 0.46 e), In with 5 O has 15% (and gains 0.51 e), In with 5 O has 8% (and gains 0.21 e)", "closest_of_those_metals": "Zn–In at 2.74 Å, against 3.33 in the perfect film"}, "H's_wavenumbers_cm⁻¹": [3205, 1173, 892], "film's_change": {"furthest_move": "O by 2.53 Å", "move_over_0.5_Å": "2 O", "bonds_broken": "2 In–O and 1 Zn–O", "bonds_made": "1 In–O, 1 Ga–O and 1 Zn–O"}, "atoms_within_3.5_Å_xyz": "H 0.00 0.00 0.00; O -0.77 0.55 0.29; O 1.43 -0.85 -0.12; O -1.25 -2.08 0.73; Ga -2.32 -0.42 0.95; Ga 0.49 -2.52 -0.13; In 1.72 -0.34 2.00; In 0.08 2.63 0.59; O 1.77 1.77 1.44; O 0.18 -2.21 -1.95; In 2.45 -0.50 -1.89; O -1.12 2.68 -1.21; O 0.76 0.42 -3.06; In -0.94 -0.87 -3.13; Ga -2.70 1.69 -1.38; Zn -0.48 0.46 3.42", "formation_energy_eV": {"r²SCAN": 0.95, "HSE06": 0.76, "DD-PBE0": 0.39, "HISS": 0.71, "HSE06, relaxed": 0.73}}], "that_level_with_the_lower_of_H⁻_and_a_hydroxyl_beside_two_trapped_electrons_eV": {"r²SCAN": 0.78, "HSE06": 0.59, "DD-PBE0": 0.18, "HISS": 0.29, "HSE06, relaxed": 0.54}, "methods_agree_on_that_one's_sign": true, "notes": ["The defect was undone at 63 minima of charge +1, and the film gained under 0.05 eV at each."], "run_times": ["rough r²SCAN relaxations of a search, in our DFT code, 80 runs (174 to 175 atoms): 13 to 95 s each on one H200.", "r²SCAN single points at the search's sites, with the search for lower states, in our DFT code, 5 runs (175 atoms): 30 to 120 s each on one H200.", "r²SCAN relaxation and single point, in our DFT code, 8 runs (174 to 175 atoms): 12 to 22 s each on one H200.", "single points in HSE06, DD-PBE0, HISS, with the search for lower states, in our DFT code, 20 runs (174 to 175 atoms): 39 to 66 s each on one H200.", "HSE06 relaxation and single point, in our DFT code, 8 runs (174 to 175 atoms): 24 to 30 s each on one H200.", "single points in r²SCAN, HSE06, DD-PBE0, HISS, with the search for lower states, in our DFT code (174 atoms): 138 s on one H200.", "single points in HSE06, with the search for lower states, in our DFT code (174 atoms): 40 s on one H200.", "the whole cell's rough r²SCAN force constants, by finite differences, in our DFT code, 17 runs (175 atoms): 137 to 209 s each on one H200.", "r²SCAN saddle search and single point, in our DFT code, 12 runs (175 atoms): 14 to 22 s each on one H200.", "HSE06 saddle search and single point, in our DFT code, 12 runs (175 atoms): 27 to 58 s each on one H200.", "the molecule H₂ in each method, in our DFT code (2 atoms): 59 s on one H200.", "r²SCAN saddle search and single point, in our DFT code, 3 runs (175 atoms): 242 to 392 s each on 8 vCPUs (AMD EPYC, Intel Xeon).", "single points in HSE06, DD-PBE0, HISS, with the search for lower states, in our DFT code, 7 runs (175 atoms): 40 to 53 s each on one H100.", "HSE06 saddle search and single point, in our DFT code, 3 runs (175 atoms): 32 to 41 s each on one H100.", "the whole cell's rough r²SCAN force constants, by finite differences, in our DFT code, 3 runs (175 atoms): 133 to 174 s each on one H100.", "r²SCAN force constants by finite differences, in our DFT code, 7 runs (175 atoms): 14 to 20 s each on one H200.", "rough r²SCAN relaxations of a search, in our DFT code, 104 runs (174 to 175 atoms): 142 to 3,114 s each on 4 vCPUs (AMD EPYC, Intel Xeon).", "r²SCAN relaxation and single point, in our DFT code, 6 runs (174 to 175 atoms): 217 to 420 s each on 8 vCPUs (AMD EPYC, AMD EPYC 9755, Intel Xeon).", "HSE06 relaxation and single point, in our DFT code, 4 runs (175 atoms): 27 to 30 s each on one H100.", "r²SCAN force constants by finite differences, in our DFT code, 4 runs (175 atoms): 324 to 862 s each on 8 vCPUs (AMD EPYC, AMD EPYC 9755)."]}